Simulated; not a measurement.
{"molecule": "SeH(tBu)", "what": "The cross section and rate for the ionisation of (tert-butyl)hydridoselenium by electrons, with its polarisability, in the gas", "formula": "C4H10Se", "ligands": {"tBu": "tert-butyl"}, "about": "Each species is calculated as one molecule in vacuum, in its lowest form found. Molecules are chosen to fill series, and some have never been made.", "series": ["The ions of MH(tBu), in the gas", "The ions of Se(tBu)X, in the gas", "The ions of SeHX, in the gas", "The ions of SeH₂₋ₙ(tBu)ₙ, in the gas"], "method": {"structure": "The lowest form found of the neutral, a singlet, from starts that the learned potential OrbMol-v2 proposed. It was relaxed in ωB97X-D3(BJ), in PySCF.", "cross_section": "The binary-encounter-Bethe (BEB) model of Kim and Rudd (Phys. Rev. A 50, 3954), a formula with no fitted constant, on the binding and kinetic energies of Hartree–Fock orbitals from PySCF 2.15.1. Those are in def2-TZVP. The level with the largest share (95%) of the orbital that ωB97X-D3(BJ)'s ion lacks is moved to ωB97M-V's vertical ionisation energy, as is any that lies above that, and the others keep Hartree–Fock's energies, which are often too deep. The rates depend strongly on those levels, so they're rougher than the peak. It's the total over all the ions that a collision gives, but leaves out excitation followed by autoionisation. Orbitals of like energies are listed together. Atoms beyond Ne have that basis uncontracted, and SBKJC core potentials, after Huo and Kim (Chem. Phys. Lett. 319, 576). Ionisation from those cores is left out.", "on_G₀W₀'s_levels": "The same sum, on ωB97X-D3(BJ)'s orbitals in that basis, with their binding energies from PySCF's G₀W₀ (density-fitted, by analytic continuation), and with no level moved. Each estimates a band of the photoelectron spectrum, without spin–orbit coupling, though beyond about 20 eV a real band often breaks up into satellites. Levels that DFT puts deeper than 40 eV only keep DFT's energies, and are marked so. A level's make-up is Löwdin's, in the free atoms' orbitals.", "dipole_and_polarisability": "ωB97M-V without its VV10 term, in PySCF, with all electrons in x2c-TZVPPall and diffuse functions. The polarisability is the electronic part alone, from the dipole in small static fields."}, "checks_against_measurements": ["On 13 measured peak cross sections of main-group molecules (etchants, CO2 and halides of Si, Ga, Ge and Sn), BEB on Hartree–Fock's levels is off by a mean of 1.54 Å² (20.6%), and it misses the limits that were set beforehand (20% in values, 50% in their differences, and 85% of those with the right sign). Its mean signed error is -9.8%, and its largest is 3.71 Å². Its differences between related molecules are 38% off, and 10 of the 11 that are clearly not zero have the right sign. On those 13, BEB on G₀W₀'s levels is off by 22.7%, and misses the limits too. On 7 more (alcohols, oxides of nitrogen and C2H2), which are too few to judge, the two are off by 12.5% and 20.6%, or 16.1% and 19.5% with a rough value for SiMe4.", "The rates, and the cross sections away from the peak, aren't checked.", "On 240 measured photoelectron bands up to 20 eV, of 50 small closed-shell molecules with no metal (matched in order), G₀W₀ is off by a mean of 0.24 eV (1.6%) and at most 1.0 eV, which passes the limit of 3% that was set beforehand. On 58 measured first bands of closed shells, many with heavy atoms, G₀W₀ is off by a mean of 0.15 eV (1.3%) and at most 0.5 eV, which passes the limit of 3% that was set beforehand. Radicals' aren't checked.", "On 16 measured polarisabilities (of hydrides, halides, three metallocenes and OsO4), ωB97M-V is off by a mean of 0.31 Å³ (3.6%), which passes the limit of 6% that was set beforehand, as do its trends. It had no case like this one, so this counts as unchecked."], "vertical_ionisation_energy_eV": {"ωB97M-V": 8.58, "PBE0-D3(BJ)": 8.5, "r²SCAN-D4": 8.49, "B2GP-PLYP-D3(BJ)": 8.56, "CCSD(T)": 8.66}, "Hartree–Fock_orbitals_[binding_eV,kinetic_eV,electrons]": [[8.9, 16.9, 2, "moved to the ionisation energy"], [11.0, 24.3, 2], [12.8, 28.0, 2], [13.1, 33.7, 2], [13.4, 26.5, 2], [14.2, 28.5, 2], [15.0, 26.0, 4], [16.6, 25.8, 4], [16.9, 22.9, 2], [20.1, 33.3, 2], [24.8, 16.0, 2], [25.6, 34.8, 4], [30.2, 32.5, 2], [305.8, 435.9, 8]], "BEB_cross_section_Å²": {"10 eV": 0.393, "12 eV": 1.04, "15 eV": 2.5, "20 eV": 5.89, "30 eV": 10.7, "50 eV": 14.5, "70 eV": 15.2, "100 eV": 14.5, "200 eV": 11.2, "500 eV": 6.45, "1000 eV": 3.87}, "its_peak": {"eV": 69, "Å²": 15.2}, "BEB_rate_coefficient_for_Maxwellian_electrons_m³_per_s": {"kT = 2 eV": {"value": 5.6e-16, "with_the_methods'_highest_and_lowest_ionisation_energies": [5.3e-16, 5.8e-16]}, "kT = 3 eV": {"value": 3.8e-15, "with_the_methods'_highest_and_lowest_ionisation_energies": [3.7e-15, 3.9e-15]}, "kT = 5 eV": {"value": 2.2e-14, "with_the_methods'_highest_and_lowest_ionisation_energies": [2.2e-14, 2.3e-14]}, "kT = 10 eV": {"value": 1.1e-13, "with_the_methods'_highest_and_lowest_ionisation_energies": [1.1e-13, 1.1e-13]}}, "on_G₀W₀'s_levels": {"G₀W₀_levels_[binding_eV,kinetic_eV,electrons,make-up]": [[8.6, 17.4, 2, "95% Se 4p"], [10.7, 25.3, 2, "49% Se 4p, 33% C 2p"], [12.2, 33.3, 4, "67% C 2p, 24% H 1s"], [12.7, 24.0, 2, "36% H 1s, 29% C 2p"], [13.4, 29.2, 2, "57% C 2p, 41% H 1s"], [14.1, 26.2, 4, "57% C 2p, 35% H 1s"], [15.4, 26.3, 4, "67% C 2p, 26% H 1s"], [15.8, 23.3, 2, "57% C 2p, 27% H 1s"], [18.1, 34.3, 2, "33% C 2p, 28% H 1s"], [22.2, 25.0, 2, "33% Se 4s, 25% C 2s"], [22.3, 27.4, 2, "31% C 2s, 26% H 1s"], [22.6, 35.7, 2, "48% C 2s, 32% H 1s"], [25.9, 32.2, 2, "61% C 2s"], [279.8, 435.5, 8, "99% C 1s", "DFT's"]], "BEB_cross_section_Å²": {"10 eV": 0.362, "12 eV": 1.05, "15 eV": 2.92, "20 eV": 6.81, "30 eV": 12.2, "50 eV": 16.1, "70 eV": 16.7, "100 eV": 15.9, "200 eV": 12.2, "500 eV": 6.96, "1000 eV": 4.17}, "its_peak": {"eV": 67, "Å²": 16.7}, "BEB_rate_coefficient_for_Maxwellian_electrons_m³_per_s": {"kT = 2 eV": 6e-16, "kT = 3 eV": 4.2e-15, "kT = 5 eV": 2.5e-14, "kT = 10 eV": 1.2e-13}, "agreement": "Its first level, at 8.64 eV, is 1% above ωB97M-V's vertical ionisation energy. Its peak is 10% above that on Hartree–Fock's levels, and its rate at kT = 3 eV is 11% above theirs."}, "in_ωB97M-V": {"dipole_moment_D": 1.56, "mean_polarisability_Å³": 12.1}, "atoms_in_ωB97X-D3(BJ)_Å": "Se 0.000 0.000 0.000; H -0.656 1.158 0.617; C -0.402 -1.012 -2.572; C -0.943 0.143 -1.724; C -0.623 1.488 -2.377; C -2.449 -0.011 -1.503; H -0.609 -1.986 -2.102; H -0.885 -1.002 -3.564; H 0.686 -0.923 -2.722; H -0.979 2.326 -1.759; H -1.120 1.556 -3.361; H 0.460 1.609 -2.526; H -2.843 0.796 -0.867; H -2.683 -0.972 -1.021; H -2.977 0.031 -2.472", "run_times": ["ωB97X-D3(BJ) relaxations of a neutral species, with its vibrations, and its single points in four functionals and with spin–orbit coupling, and its ions at that structure, its Hartree–Fock orbitals and its dipole in small fields, in PySCF (15 atoms): 844 s on 4 vCPUs (AMD EPYC).", "ωB97X-D3(BJ) single points of a neutral and its cation, with the neutral's Hartree–Fock orbitals and G0W0 levels, in PySCF (15 atoms): 81 s on 4 vCPUs (AMD EPYC)."]}